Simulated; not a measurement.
{"formula": "La4Ni3Au", "space_group": "Pmm2", "property": "plasma frequency and Fermi velocity", "method": {"name": "r²SCAN", "program": "The DFT code and BoltzTraP2 26.3.1", "known_error": "In our tests on 28 metals, its plasma frequencies missed the measured ones by 13% in the median and were mostly too high, most of all in the magnets Fe and FeSn, at 1.7 and 2.6 times the measured."}, "notes": ["BoltzTraP2 interpolated the bands from 477 irreducible k-points. The sums over the Fermi surface are at 300 K, without spin–orbit coupling. The plasma frequency is Drude's, unscreened. All electrons are taken to have one mean free path λ, which isn't calculated. Correlations that make electrons heavier are left out."], "values": {"plasma_frequency_eV": 3.98, "rms_fermi_velocity_1e5_m_per_s": 4.3, "resistivity_times_mean_free_path_1e-16_ohm_m2": 14.2, "lowest_plasma_frequency_eV": 3.23, "highest_plasma_frequency_eV": 4.48, "resistivity_times_mean_free_path_along_best_axis_1e-16_ohm_m2": 10.9, "resistivity_times_mean_free_path_along_worst_axis_1e-16_ohm_m2": 19.2}, "structure": {"cell": {"a": 3.966, "b": 4.622, "c": 10.488}, "sites": [["La", "1a", 0, 0, 0], ["La", "1b", 0, 0.5, 0.2922], ["La", "1c", 0.5, 0, 0.4956], ["La", "1d", 0.5, 0.5, 0.7551], ["Ni", "1a", 0, 0, 0.6992], ["Ni", "1b", 0, 0.5, 0.5612], ["Ni", "1c", 0.5, 0, 0.22], ["Au", "1d", 0.5, 0.5, 0.0623]], "relaxed_in": "r²SCAN", "starting_structure": "a calculated one from the Alexandria database"}, "ground_state": {"method": "r²SCAN", "program": "dft", "energy_above_hull_meV_per_atom": 22, "magnetic_order": "none"}, "notes_on_the_results": {"notes": ["The plasma frequency is 4.48 eV along b, 4.13 along a and 3.23 along c, with a root mean square of 3.98. On their own k-mesh, these sums have 0.79 states per eV and atom at the Fermi level.", "The resistivity times λ is 10.9 × 10⁻¹⁶ Ω m² along b, 14.6 along a and 19.2 along c, with a harmonic mean of 14.2."]}, "run_times": {"this_property": ["r²SCAN single point with band energies (8 atoms, 240 k-points, bands at 80 k-points): 45 s on 4 vCPUs (AMD EPYC).", "r²SCAN single point with band energies, 4 runs (8 atoms, 240 k-points): from 21 s (bands at 198 k-points) to 42 s (bands at 477 k-points) on 16 vCPUs (AMD EPYC), summing to 2.3 min.", "BoltzTraP2, band interpolation and Boltzmann transport, 3 runs (8 atoms, 6 bands): from 3 s (80 irreducible k-points) to 6 s (477 irreducible k-points) on 4 vCPUs, summing to 12 s.", "Together these used 40 vCPU-minutes."]}}